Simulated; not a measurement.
{"formula": "CaWBO5", "space_group": "C2/c", "property": "band gap", "method": {"name": "HSE06, without phonons or spin–orbit coupling", "program": "dft", "known_error": "In our one test on a magnet of a 4d or 5d metal HSE06's gap was about 2 eV wider than the measured one, and in 44 magnetic insulators of 3d metals it missed by 0.7 eV on average."}, "notes": ["Whether the gap is direct is judged in the zone of the magnetic cell, which is twice as large as the crystal's primitive cell and folds its bands.", "Spin–orbit coupling, which is left out, may change this gap.", "An atomic sphere holds only a third to three quarters of a 4d or 5d ion's spin.", "The remaining notes are on the crystal's structure and ground state.", "The gap in r²SCAN+U may be too narrow, but a U on Mo or W can also open a gap in a crystal that is really a metal.", "The magnetic orders were compared without spin–orbit coupling, which is strong on W, and can change which is lowest.", "r²SCAN+U can choose the wrong magnetic order, or give one to a crystal that really has none.", "A U can give moments to a compound with one d electron that really has none, as it does the metal SrVO₃, and VO₂, whose ions really pair."], "caution": "Some of these results are doubtful; see the notes after them.", "values": {"band_gap_eV": 1.25, "gap_type": "indirect", "least_direct_gap_eV": 1.49, "band_gap_with_spin_orbit_eV": null, "sizes_of_the_largest_moments_within_atomic_spheres_μB": {"W": 0.41}}, "structure": {"cell": {"a": 6.366, "b": 8.403, "c": 7.167, "beta": 114.35}, "sites": [["Ca", "4e", 0, 0.3418, 0.25], ["W", "4a", 0, 0, 0], ["B", "4e", 0, 0.6871, 0.25], ["O", "4e", 0, 0.0763, 0.25], ["O", "8f", 0.0972, 0.2156, 0.6311], ["O", "8f", 0.1796, 0.4232, 0.8953]], "relaxed_in": "r²SCAN+U (U = 3 eV on W)", "starting_structure": "a calculated one from the Alexandria database"}, "ground_state": {"method": "r²SCAN+U", "program": "dft", "energy_above_hull_meV_per_atom": 110, "band_gap_eV": 1.35, "band_gap_with_spin_orbit_eV": 1.26, "magnetic_order": "antiferromagnetic"}, "notes_on_the_results": {"notes": ["HSE06 can hold up moments and open a false gap in a compound of a 4d or 5d metal that is really a metal, as many ruthenates and molybdates are.", "HSE06 with spin–orbit coupling isn't set up here for magnets. The change that the coupling makes in r²SCAN+U would leave a gap of 1.16 eV, but what it does to this partly filled shell there needn't hold in HSE06.", "The remaining notes are on the crystal's structure and ground state.", "The lowest calculated mixture of competing phases rests on the fitted energy of W, with which that metal's compounds are usually off by 0.1 eV for each of its atoms, and seldom by over 0.3. Alloys and other metal-rich compounds of W are left out in r²SCAN+U, and one of them might lower the mixture."]}, "run_times": {"this_property": ["HSE06 single point with band energies, 2 runs (32 atoms, 24 k-points, bands at 6 k-points, spin-polarised): 57 to 60 s each on 16 vCPUs (AMD EPYC).", "PBEsol+U single point, 2 runs (32 atoms, 8 k-points, spin-polarised): 13 to 14 s each on 4 vCPUs (AMD EPYC).", "PBEsol+U search for the lowest filling of the orbitals (32 atoms, 8 k-points, spin-polarised, light settings): 93 s on 4 vCPUs (AMD EPYC).", "Together these used 39 vCPU-minutes."]}}